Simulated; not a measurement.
{"formula": "Y4MgAl12", "space_group": "Im-3m", "property": "orbital make-up of the electronic states", "method": {"name": "r²SCAN, with Löwdin's projections of the states", "program": "our DFT code", "known_error": "In our tests on 61 crystals, our DFT code and VASP agreed within 0.05 eV on a centre and 1 point on a share nine times in ten, but another choice of orbitals often changes a share by 10 to 60% of itself, and typically moves a centre by 0.1 eV, or by 0.3 for an early metal's d and 0.7 for a metal's p."}, "notes": ["Our DFT code projects the states on free atoms' orbitals, made orthogonal by Löwdin's method, and our own script averages over energy, so counts and shares are approximate.", "A shell's centre is the mean energy of the middle 80% of its filled states, over all its element's atoms, and its marks are the means around their 10% and 90% points. Its count includes its share of the bonds, so a formally empty shell has one too.", "Energies are from the Fermi level, and states are counted down to −17 eV. A shell may have gaps between its marks, so its centre is a mean and needn't be a level. Weight in a distant band can pull a mark far out, and the centre too.", "Densities of states are of both spins, and are converged to about 5%, except beside narrow peaks and in dips. Those at the Fermi level are averaged over about 0.1 eV, so beside a steep edge they take in its tail.", "The rest of the states lies in shells that aren't named, such as most elements' outer s, or in no orbital, as between the atoms. Most metals' empty p shells aren't projected on, so their neighbours' counts and shares take in part of that weight.", "The d shell of Y is wide enough to take in part of the neighbours' states, so its weight in the filled states and at the Fermi level can be too high."], "structure": {"cell": {"a": 8.783}, "sites": [["Y", "8c", 0.25, 0.25, 0.25], ["Mg", "2a", 0, 0, 0], ["Al", "12d", 0.25, 0, 0.5], ["Al", "12e", 0.3184, 0, 0]], "relaxed_in": "r²SCAN", "starting_structure": "a calculated one from the Alexandria database"}, "values": {"filled_shells": {"Y 4d": {"electrons_per_atom": 2.4, "centre_eV": -2.2, "lower_mark_eV": -5.5, "upper_mark_eV": -0.4}, "Al 3p": {"electrons_per_atom": 2.2, "centre_eV": -3.19, "lower_mark_eV": -7.2, "upper_mark_eV": -0.8}}, "states_at_the_fermi_level_per_eV_per_atom": 0.46, "mean_states_per_eV_per_atom_in_ranges_from_the_fermi_level": {"−1.5 to 0 eV": 0.46, "−0.3 to 0 eV": 0.45, "0 to 0.3 eV": 0.36, "0 to 1.5 eV": 0.37}, "shares_at_the_fermi_level_percent": {"Al 3p": 47, "Y 4d": 33, "the rest": 19}, "states_at_the_fermi_level_per_eV_per_atom_of_its_element": {"Y 4d": 0.65, "Al 3p": 0.31}}, "ground_state": {"method": "r²SCAN", "program": "our DFT code", "energy_above_hull_meV_per_atom": 60, "magnetic_order": "none"}, "notes_on_the_results": {"notes": ["Within 1.5 eV of the Fermi level the density of states, per eV and atom and averaged over about 0.1 eV, is highest (0.62) at −1.10 eV. Within 1.5 eV of the Fermi level it is lowest (0.21) at +0.70 eV."]}, "run_times": {"this_property": ["Our DFT code, r²SCAN single point with density of states (17 atoms, 6×6×6 k-mesh, 11×11×11 k-mesh for the density of states): 13 s on 16 vCPUs (AMD EPYC)."]}}